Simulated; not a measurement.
{"formula": "Ba2HgTe2F2", "space_group": "P-4m2", "property": "band gap", "method": {"name": "HSE06, without phonons or spin–orbit coupling, but for the values that name the coupling", "program": "dft", "known_error": "In our tests on 150 semiconductors to which it gave 1 to 4 eV, HSE06 missed the measured gap by 0.3 eV on average, and was up to about 1 eV too narrow in ionic ones."}, "notes": ["The change that spin–orbit coupling makes to the gap is from HSE06 made self-consistent with it.", "In our tests on 16 gaps under 4 eV, HSE06 with the coupling was 0.2 eV narrower than measured on average, and it can be 1 eV narrower in an ionic crystal."], "structure": {"cell": {"a": 4.534, "c": 9.459}, "sites": [["Ba", "2g", 0, 0.5, 0.3528], ["Hg", "1a", 0, 0, 0], ["Te", "2g", 0, 0.5, 0.8179], ["F", "1c", 0.5, 0.5, 0.5], ["F", "1d", 0, 0, 0.5]], "relaxed_in": "r²SCAN+rVV10", "starting_structure": "a calculated one from the Open Quantum Materials Database"}, "values": {"band_gap_eV": 1.92, "gap_type": "direct", "valence_top_at": "Γ", "conduction_bottom_at": "Γ", "least_direct_gap_eV": 1.92, "band_gap_with_spin_orbit_eV": 1.66, "least_direct_gap_with_spin_orbit_eV": 1.66}, "ground_state": {"method": "r²SCAN+rVV10", "program": "dft", "energy_above_hull_meV_per_atom": 0, "band_gap_eV": 1.47, "band_gap_with_spin_orbit_eV": 1.26, "magnetic_order": "none"}, "run_times": {"this_property": ["HSE06 single point with band energies (7 atoms, 72 k-points, bands at 3 k-points): 22 s on 16 vCPUs (Intel Xeon).", "HSE06 single point (7 atoms, 18 k-points): 5 s on 16 vCPUs (Intel Xeon).", "HSE06+SOC single point (7 atoms, 18 k-points): 24 s on 16 vCPUs (Intel Xeon).", "Together these used 14 vCPU-minutes."]}}